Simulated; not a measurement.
{"formula": "C6H5CuOS", "space_group": "P2_12_12_1", "property": "orbital make-up of the electronic states", "method": {"name": "r²SCAN+rVV10, with Löwdin's projections of the states", "program": "our DFT code", "known_error": "In our tests on 61 crystals, our DFT code and VASP agreed within 0.05 eV on a centre and 1 point on a share nine times in ten, but another choice of orbitals often changes a share by 10 to 60% of itself, and typically moves a centre by 0.1 eV, or by 0.3 for an early metal's d and 0.7 for a metal's p."}, "notes": ["Our DFT code projects the states on free atoms' orbitals, made orthogonal by Löwdin's method, and our own script averages over energy, so counts and shares are approximate.", "A shell's centre is the mean energy of the middle 80% of its filled states, over all its element's atoms, and its marks are the means around their 10% and 90% points. Its count includes its share of the bonds, so a formally empty shell has one too.", "Energies are from the valence-band top, and states are counted down to −12 eV. A shell may have gaps between its marks, so its centre is a mean and needn't be a level. Weight in a distant band can pull a mark far out, and the centre too.", "The shares of the highest filled and the lowest empty state are means over any states that are degenerate with them. Those within 0.3 eV can differ, since a flatter band nearby can outweigh that state.", "The remaining notes are on the crystal's structure and ground state.", "r²SCAN+rVV10 puts Cu's and Ag's filled d levels too high, so such a compound's gap is typically 0.6 to 1.1 eV too narrow, and can close."], "caution": "Some of these results are doubtful; see the notes after them.", "values": {"filled_shells": {"Cu 3d": {"electrons_per_atom": 9.8, "centre_eV": -2.34, "lower_mark_eV": -3.9, "upper_mark_eV": -1.3}, "H 1s": {"electrons_per_atom": 0.6, "centre_eV": -7.54, "lower_mark_eV": -10.9, "upper_mark_eV": -5.0}, "C 2p": {"electrons_per_atom": 2.6, "centre_eV": -6.1, "lower_mark_eV": -9.8, "upper_mark_eV": -2.6}, "O 2p": {"electrons_per_atom": 4.6, "centre_eV": -6.61, "lower_mark_eV": -11.0, "upper_mark_eV": -3.6}, "S 3p": {"electrons_per_atom": 4.5, "centre_eV": -4.8, "lower_mark_eV": -7.8, "upper_mark_eV": -1.2}}, "shares_within_0.3_eV_of_the_valence_band_top_percent": {"Cu 3d": 44, "S 3p": 39, "C 2p": 12, "O 2p": 1, "the rest": 4}, "shares_within_0.3_eV_of_the_conduction_band_bottom_percent": {"C 2p": 16, "S 3p": 16, "H 1s": 12, "Cu 3d": 3, "the rest": 53}, "shares_of_the_highest_filled_state_percent": {"Cu 3d": 42, "S 3p": 40, "C 2p": 13, "O 2p": 1, "the rest": 4}, "shares_of_the_lowest_empty_state_percent": {"S 3p": 17, "H 1s": 13, "C 2p": 13, "Cu 3d": 4, "the rest": 53}}, "structure": {"cell": {"a": 3.946, "b": 5.084, "c": 28.262}, "sites": [["Cu", "4a", 0.204, -0.1086, 0.264], ["H", "4a", 0.0515, 0.1972, 0.955], ["H", "4a", 0.0774, 1.0635, 0.87], ["H", "4a", 0.0279, 0.2694, 0.3322], ["H", "4a", 0.0474, 0.1352, 0.4168], ["H", "4a", 0.0641, 0.2109, 0.5023], ["C", "4a", 0.0871, 0.8114, 0.0938], ["C", "4a", 0.1001, 0.8862, 0.141], ["C", "4a", 0.0594, 0.7388, 0.6195], ["C", "4a", 0.0735, 0.8122, 0.5723], ["C", "4a", 0.2498, -0.0378, 0.0597], ["C", "4a", 0.276, 0.1127, 0.154], ["O", "4a", 0.2712, 0.1082, 0.5124], ["S", "4a", 0.2114, 0.7721, 0.7136]], "relaxed_in": "r²SCAN+rVV10", "starting_structure": "a measured one from the Crystallography Open Database"}, "ground_state": {"method": "r²SCAN+rVV10", "program": "our DFT code", "energy_above_hull_meV_per_atom": 207, "magnetic_order": "none"}, "notes_on_the_results": {"notes": ["What a shell has below the lowest energy that is counted, as in the 2s bands of N, O and F, is left out, so its count can be short. That limit may run through a band here, so the marks and centres of H 1s and O 2p may depend on it.", "The rest of the states lies in shells that aren't named, such as most elements' outer s, or in no orbital, as between the atoms. At the conduction-band bottom it is so large that the named shells are a poor description. Most metals' empty p shells aren't projected on, so their neighbours' counts and shares take in part of that weight.", "The remaining notes are on the crystal's structure and ground state.", "The crystal's relaxation moved far from the starting structure."]}, "run_times": {"this_property": ["Our DFT code, r²SCAN+rVV10 single point with density of states (56 atoms, 105 k-points, 462-point k-mesh for the density of states): 4.0 min on 16 vCPUs (AMD EPYC)."]}}